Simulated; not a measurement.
{"formula": "CsPdH2", "space_group": "Cmcm", "property": "band gap", "method": {"name": "HSE06, without phonons or spin–orbit coupling", "program": "dft", "known_error": "In our tests HSE06 closed several narrow gaps, of up to 0.3 eV, and an optical one of 0.75 eV. A zero can also be false where the real crystal has a lower symmetry."}, "structure": {"cell": {"a": 5.743, "b": 11.393, "c": 5.45}, "sites": [["Cs", "4c", 0, 0.1521, 0.25], ["Pd", "4c", 0, 0.4937, 0.25], ["H", "8f", 0, 0.4014, 0.5044]], "relaxed_in": "r²SCAN", "starting_structure": "a calculated one from the Alexandria database"}, "values": {"band_gap_eV": 0.0}, "ground_state": {"method": "r²SCAN", "program": "dft", "energy_above_hull_meV_per_atom": 0, "band_gap_eV": 0.0, "magnetic_order": "none"}, "notes_on_the_results": {"notes": ["The valence and conduction bands overlap, by at least 0.40 eV."]}, "run_times": {"this_property": ["HSE06 single point with band energies (8 atoms, 90 k-points, bands at 7 k-points): 16 s on 16 vCPUs (Intel Xeon).", "HSE06 single point (8 atoms, 90 k-points): 10 s on 16 vCPUs (Intel Xeon).", "Together these used 6.9 vCPU-minutes."]}}